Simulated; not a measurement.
{"formula": "YMg2Al5", "space_group": "I4/mmm", "property": "relaxed structure and formation energy", "method": {"name": "r²SCAN", "program": "dft", "known_error": "On alloys and other crystals with few anions or none in our tests, it missed measured formation enthalpies by 0.05 eV per atom and volumes by 1.5% on average. Its competing phases and elements may have used any of our builds. Put on one zero, their energies agreed within 0.13 meV per atom in nine of ten, but about one magnetic run in fifty ended in another state."}, "notes": ["A learned potential took the relaxation's first steps, and DFT finished it. No distortion of lower symmetry was looked for, except any that an order of spins or orbitals brings, so the crystal may be unstable against one.", "The hull is built from a list of measured and predicted phases of these elements, in the same method. Most of those were relaxed by a learned potential and then loosely by DFT, which in a few left the potential's cell as it was.", "In our tests the cohesive energies of 22 transition metals missed by 0.4 eV per atom on average, and a compound carries its elements' errors in proportion.", "The states at the Fermi level are averaged over about 0.1 eV.", "A label such as Al1 counts that element's sites, in the structure's order.", "The formation energy is relative to hcp Y (ferromagnetic in r²SCAN, unlike the real metal; the moments lower that metal by about 40 meV per Y atom), hcp Mg and fcc Al.", "Our list of phases has no other structure of this formula, so none was compared."], "structure": {"cell": {"a": 4.213, "c": 17.226}, "sites": [["Y", "2a", 0, 0, 0], ["Mg", "4e", 0, 0, 0.2471], ["Al", "2b", 0, 0, 0.5], ["Al", "8g", 0, 0.5, 0.1267]], "relaxed_in": "r²SCAN", "before_relaxation": {"source": "a calculated one from the Alexandria database", "space_group": "I4/mmm", "cell": {"a": 4.252, "c": 17.236}, "sites": [["Y", "2a", 0, 0, 0], ["Mg", "4e", 0, 0, 0.2473], ["Al", "2b", 0, 0, 0.5], ["Al", "8g", 0, 0.5, 0.1263]]}}, "values": {"formation_energy_eV_per_atom": -0.168, "energy_above_hull_meV_per_atom": 74, "cohesive_energy_eV_per_atom": 3.36, "band_gap_eV": 0.0, "states_at_fermi_level_per_eV_per_atom": 0.36, "unenhanced_sommerfeld_coefficient_mJ_per_K2_per_mol_of_atoms": 0.85, "density_g_per_cm3": 2.96, "volume_Å3_per_atom": 19.11, "magnetic_order": "none", "dimensions_of_bonding": 3, "is_polar": false, "nearest_neighbours_Å": {"Mg–Al": 2.96, "Y–Al": 2.98}, "neighbours": {"Y": "12 Al (4 at 2.98 and 8 at 3.03 Å) [cuboctahedron]", "Mg": "8 Al (4 at 2.96 and 4 at 3.03 Å) and 4 Mg at 2.98 Å [cuboctahedron]", "Al1": "4 Y at 2.98 Å and 8 Al at 3.03 Å [cuboctahedron]", "Al2": "4 Mg (2 at 2.96 and 2 at 3.03 Å), 6 Al (4 at 2.98 and 2 at 3.03 Å) and 2 Y at 3.03 Å [cuboctahedron]"}, "lowest_mixture_of_other_formulas": [{"formula": "YAl3", "space_group": "P6_3/mmc", "share_of_atoms": 0.5, "formation_energy_eV_per_atom": -0.468, "structure_is_from": "the Materials Project"}, {"formula": "Mg3Al2", "space_group": "P4_132", "share_of_atoms": 0.312, "formation_energy_eV_per_atom": -0.018, "structure_is_from": "OQMD"}, {"formula": "MgAl2", "space_group": "P6_3/mmc", "share_of_atoms": 0.188, "formation_energy_eV_per_atom": -0.012, "structure_is_from": "the Materials Project"}], "energy_above_that_mixture_meV_per_atom": 74}, "notes_on_the_results": {"notes": ["No moments survive from a start with parallel spins."]}, "run_times": {"relaxation_and_ground_state": ["The learned potential PET-MAD, first guess at the structure, which DFT may not use (8 atoms): 10 s on 4 vCPUs (Intel Xeon).", "r²SCAN single point, 4 runs (8 atoms): from 4 s (243 k-points, light settings) to 14 s (243 k-points, spin-polarised, light settings) on 4 vCPUs (AMD EPYC), summing to 42 s.", "r²SCAN relaxation (8 atoms, 243 k-points, 5 steps): 9 s on 4 vCPUs (AMD EPYC).", "r²SCAN relaxation (8 atoms, 576 k-points, 4 steps): 7 s on 16 vCPUs (AMD EPYC).", "r²SCAN single point with band energies (8 atoms, 400 k-points, bands at 157 k-points): 6 s on 16 vCPUs (AMD EPYC).", "Together these used 7.5 vCPU-minutes."]}}